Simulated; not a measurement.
{"formula": "LaCu2Ga2", "space_group": "I4/mmm", "property": "plasma frequency and Fermi velocity", "method": {"name": "r²SCAN", "program": "The DFT code and BoltzTraP2 26.3.1", "known_error": "In our tests on 28 metals, its plasma frequencies missed the measured ones by 13% in the median and were mostly too high, most of all in the magnets Fe and FeSn, at 1.7 and 2.6 times the measured."}, "notes": ["BoltzTraP2 interpolated the bands from 210 irreducible k-points. The sums over the Fermi surface are at 300 K, without spin–orbit coupling. The plasma frequency is Drude's, unscreened. All electrons are taken to have one mean free path λ, which isn't calculated. Correlations that make electrons heavier are left out."], "structure": {"cell": {"a": 4.34, "c": 9.771}, "sites": [["La", "2a", 0, 0, 0], ["Cu", "4d", 0, 0.5, 0.25], ["Ga", "4e", 0, 0, 0.3703]], "relaxed_in": "r²SCAN", "starting_structure": "a calculated one from the Alexandria database"}, "values": {"plasma_frequency_eV": 5.33, "rms_fermi_velocity_1e5_m_per_s": 6.03, "resistivity_times_mean_free_path_1e-16_ohm_m2": 11.4, "lowest_plasma_frequency_eV": 5.12, "highest_plasma_frequency_eV": 5.73, "resistivity_times_mean_free_path_along_best_axis_1e-16_ohm_m2": 10.4, "resistivity_times_mean_free_path_along_worst_axis_1e-16_ohm_m2": 12.0}, "ground_state": {"method": "r²SCAN", "program": "dft", "energy_above_hull_meV_per_atom": 15, "magnetic_order": "none"}, "notes_on_the_results": {"notes": ["The plasma frequency is 5.12 eV in the ab plane and 5.73 along c, with a root mean square of 5.33. On their own k-mesh, these sums have 0.55 states per eV and atom at the Fermi level.", "The resistivity times λ is 12.0 × 10⁻¹⁶ Ω m² in the ab plane and 10.4 along c, with a harmonic mean of 11.4."]}, "run_times": {"this_property": ["r²SCAN single point with band energies, 3 runs (5 atoms, 512 k-points): from 13 s (bands at 89 k-points) to 20 s (bands at 320 k-points) on 4 vCPUs (AMD EPYC), summing to 50 s.", "BoltzTraP2, band interpolation and Boltzmann transport, 2 runs (5 atoms, 4 bands): 9 s (210 irreducible k-points) and 10 s (89 irreducible k-points) on 4 vCPUs (AMD EPYC).", "Together these used 4.6 vCPU-minutes."]}}